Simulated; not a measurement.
{"formula": "Cs2Bi2US6", "space_group": "C2/m", "property": "Bader charges", "method": {"name": "r²SCAN+rVV10, with Bader's analysis of the density", "program": "our DFT code", "known_error": "In our tests on over 100 crystals, our DFT code's and VASP's mean charges of an element differed by 0.01 e in the median, and by about 0.3 e at most, in perchlorates, where our DFT code's match a calculation with all the electrons."}, "notes": ["A Bader charge is not an oxidation state: in a salt it's usually smaller, and in an alloy it also counts how the atoms share the space.", "Our own script averages the atoms' charges, and gives any maximum of the density on a bond between two like atoms of a non-metal or metalloid to those atoms.", "The values leave out spin–orbit coupling.", "The remaining notes are on the crystal's structure and ground state.", "A partly filled 5f shell has several states in r²SCAN, and a calculation can end in one that is up to 0.1 eV per atom above the lowest, with another gap and another ranking of the magnetic orders.", "The ground state's moments on uranium are the spins alone, without the orbital moments that spin–orbit coupling brings. The real moments on uranium, and their order, may be quite different, or they may vanish.", "r²SCAN puts the filled 5f levels of uranium too high and the empty ones too low, so the real gap may be much wider than r²SCAN's.", "The ground state's two gaps alone don't show whether spin–orbit coupling has inverted the bands.", "With spin–orbit coupling a gap in r²SCAN+rVV10 is usually too narrow, unless the bands are inverted, so it needn't be nearer the real one than the gap without.", "r²SCAN+rVV10 can choose the wrong magnetic order, or give one to a crystal that really has none."], "values": {"mean_charges_e": {"Cs": 0.82, "Bi": 1.38, "U": 2.12, "S": -1.09}, "mean_basin_volumes_Å3": {"Cs": 37.7, "Bi": 22.2, "U": 19.9, "S": 32.5}}, "structure": {"cell": {"a": 7.088, "b": 12.218, "c": 8.525, "beta": 106.63}, "sites": [["Cs", "4g", 0, 0.1705, 0], ["Bi", "4h", 0, 0.3325, 0.5], ["U", "2c", 0, 0, 0.5], ["S", "4i", 0.2581, 0, 0.317], ["S", "8j", 0.2261, 0.1611, 0.6847]], "relaxed_in": "r²SCAN+rVV10", "starting_structure": "a calculated one from the Alexandria database"}, "ground_state": {"method": "r²SCAN+rVV10", "program": "our DFT code", "energy_above_hull_meV_per_atom": 0, "magnetic_order": "antiferromagnetic"}, "notes_on_the_results": {"notes": ["The basins leave out 5% of the cell, where the density is under 0.001 electrons per bohr³.", "The remaining notes are on the crystal's structure and ground state.", "The spins lie 7.1 Å or more apart and hardly couple, so they would be paramagnetic at all but the lowest temperatures."]}, "run_times": {"this_property": ["Our DFT code, r²SCAN+rVV10 single point with Bader charges (22 atoms, 64 k-points, spin-polarised): 2.3 min on 16 vCPUs (Intel Xeon)."]}}